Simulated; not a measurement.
{"formula": "Hf2FeAs2", "space_group": "P6_3/mmc", "property": "band gap", "method": {"name": "HSE06, without phonons or spin–orbit coupling", "program": "dft", "known_error": "In our tests HSE06 closed several narrow gaps, of up to 0.3 eV, and an optical one of 0.75 eV. A zero can also be false where the real crystal has a lower symmetry."}, "notes": ["The run keeps the crystal's symmetry, so it could miss a gap that needs orbitals or charges to order.", "The remaining notes are on the crystal's structure and ground state.", "r²SCAN puts the magnetic metals Cr, Fe and Co too low in energy beside many of their compounds, so one that has been made can seem unstable, most of all where that element is among its competing phases.", "A non-collinear magnetic order, of which none was calculated, may be lower.", "r²SCAN can give a metal moments that are too large, or that the real one lacks, and can choose the wrong order."], "caution": "The crystal's structure or ground state is in some doubt; see the notes after the results.", "values": {"band_gap_eV": 0.0}, "structure": {"cell": {"a": 4.043, "c": 12.076}, "sites": [["Hf", "4f", "1/3", "2/3", 0.6175], ["Fe", "2b", 0, 0, 0.25], ["As", "2a", 0, 0, 0], ["As", "2c", "1/3", "2/3", 0.25]], "relaxed_in": "r²SCAN", "starting_structure": "a calculated one from the Alexandria database"}, "ground_state": {"method": "r²SCAN", "program": "dft", "energy_above_hull_meV_per_atom": 174, "band_gap_eV": 0.0, "band_gap_with_spin_orbit_eV": 0.0, "magnetic_order": "antiferromagnetic"}, "notes_on_the_results": {"notes": ["The remaining notes are on the crystal's structure and ground state.", "In its magnetic order, a distortion strains the crystal by up to 0.2% and shifts atoms by up to 0.02 Å, which is averaged out in the structure that is given."]}, "run_times": {"this_property": ["HSE06 single point with band energies (40 atoms, 8 k-points, bands at 3 k-points, spin-polarised): 3.7 min on 32 vCPUs (Intel Xeon).", "HSE06 single point (40 atoms, 8 k-points, spin-polarised): 1.8 min on 32 vCPUs (Intel Xeon).", "Together these used 2.9 vCPU-hours."]}}